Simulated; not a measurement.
{"series": "Loss of Br from AlBrₙH₃₋ₙ as a radical, in the gas", "what_changes": "the number of Br ligands, n", "about": "These values are gathered from the members' own records, and the series may have further members that aren't given here. A pair of members is compared in the methods that have both. The methods disagree on it if two put it in opposite orders, each by more than any stated margin, and it's otherwise too close to tell if one is within that margin. Signs are counted likewise. A percentage is null where the mean size is within the margin. Agreement between methods doesn't show that they're right.", "quantities": [{"quantity": "the reaction's enthalpy at 298 K, in kJ/mol", "methods_and_checks": ["Single points, in Gaussian bases, on PBE0-D3(BJ) structures, with shared vibrational and spin–orbit terms. CCSD(T) is in a triple-zeta basis, with MP2's correction to quadruple zeta. A member may never have been made. The check that follows covers only the members that are marked as within it. On 36 measured main-group bond enthalpies (nearly all to H, halogens or alkyls, and none of them to Ga or In), ωB97M-V is off by a mean of 10 kJ/mol (3.1%), and passes the marks that were set beforehand."], "members": [{"member": "AlH2Br", "ωB97M-V": 431.9, "PBE0-D3(BJ)": 422.2, "r²SCAN-D4": 426.7, "ωB97M(2)": 435.2, "CCSD(T)": 432.3}, {"member": "AlHBr2", "ωB97M-V": 418.4, "PBE0-D3(BJ)": 409.7, "r²SCAN-D4": 413.8, "ωB97M(2)": 422.6, "CCSD(T)": 421.6}, {"member": "AlBr3", "ωB97M-V": 403.1, "PBE0-D3(BJ)": 395.5, "r²SCAN-D4": 399.0, "ωB97M(2)": 407.5, "CCSD(T)": 408.6}], "agreement": {"margin": 4.0, "all methods": {"on_each_member's_sign": {"agree": 3, "disagree": 0}, "on_each_pair's_order": {"agree": 3, "disagree": 0}}, "PBE0-D3(BJ) against ωB97M-V": {"on_each_member's_sign": {"agree": 3, "disagree": 0}, "on_each_pair's_order": {"agree": 3, "disagree": 0}, "mean_difference": -8.67, "mean_absolute_difference_as_percent_of_the_mean_size": 2.1, "mean_absolute_difference_in_changes_between_members_as_percent_of_their_mean_size": 7.3}, "r²SCAN-D4 against ωB97M-V": {"on_each_member's_sign": {"agree": 3, "disagree": 0}, "on_each_pair's_order": {"agree": 3, "disagree": 0}, "mean_difference": -4.63, "mean_absolute_difference_as_percent_of_the_mean_size": 1.1, "mean_absolute_difference_in_changes_between_members_as_percent_of_their_mean_size": 3.8}, "ωB97M(2) against ωB97M-V": {"on_each_member's_sign": {"agree": 3, "disagree": 0}, "on_each_pair's_order": {"agree": 3, "disagree": 0}, "mean_difference": 3.97, "mean_absolute_difference_as_percent_of_the_mean_size": 0.9, "mean_absolute_difference_in_changes_between_members_as_percent_of_their_mean_size": 3.8}, "CCSD(T) against ωB97M-V": {"on_each_member's_sign": {"agree": 3, "disagree": 0}, "on_each_pair's_order": {"agree": 3, "disagree": 0}, "mean_difference": 3.03, "mean_absolute_difference_as_percent_of_the_mean_size": 0.7, "mean_absolute_difference_in_changes_between_members_as_percent_of_their_mean_size": 17.7}}}, {"quantity": "the length of the bond that breaks, in Å", "methods_and_checks": ["Relaxed in PBE0-D3(BJ), in the DFT code. On 33 measured gas-phase bond lengths, PBE0-D3(BJ) is off by a mean of 0.009 Å (0.5%), and passes the marks that were set beforehand."], "members": [{"member": "AlH2Br", "PBE0-D3(BJ)": 2.252}, {"member": "AlHBr2", "PBE0-D3(BJ)": 2.237}, {"member": "AlBr3", "PBE0-D3(BJ)": 2.225}]}]}